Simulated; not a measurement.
{"material": "amorphous Hf₅₃Ti₂₅Si₂₂ oxide", "nominal_atomic_percent": {"Hf": 17.67, "O": 66.67, "Si": 7.33, "Ti": 8.33}, "how_its_cells_were_made": "The learned potential PET-MAD-S 1.6 cooled 6 melts of about 100 atoms (starting temperature 4200 to 4300 K) at 91 to 95 K/ps, with its pressure corrected to DFT's, to 45% of their starting temperature, and then to 300 K in a few ps. VASP, in r²SCAN+rVV10 without spin, then relaxed each glass's atoms and volume at 0 K. Springs kept the hot anions from pairing. So fast a quench leaves more disorder than a real glass has, and the composition may really crystallise or unmix.", "cell": "Number 5 of 6. One cell's values scatter about the glass's.", "atoms_in_the_cell": {"Hf": 17, "O": 66, "Si": 8, "Ti": 8}, "structure": {"method": "A learned potential's quench, last relaxed in r²SCAN+rVV10 by our DFT code.", "cubic_cell_side_angstrom": 10.734, "positions_angstrom": {"Hf": [[10.24, 9.52, 1.26], [8.06, 8.89, 4.44], [8.44, 6.11, 6.99], [4.88, 2.14, 2.85], [10.07, 6.12, 1.65], [3.93, 3.26, 6.0], [3.66, 10.56, 4.81], [1.26, 0.72, 6.87], [6.76, 0.66, 5.92], [8.87, 0.79, 9.54], [0.91, 4.47, 6.56], [5.37, 0.54, 0.04], [7.87, 0.8, 2.24], [5.76, 8.79, 7.65], [7.12, 7.88, 1.69], [1.31, 8.45, 4.06], [6.73, 3.15, 7.97]], "O": [[10.72, 4.7, 2.78], [1.25, 8.17, 6.7], [8.44, 6.25, 9.14], [5.31, 4.39, 7.03], [1.74, 9.06, 9.75], [3.04, 2.48, 8.24], [6.95, 2.61, 2.9], [2.94, 1.49, 5.89], [0.26, 7.86, 2.38], [5.61, 9.0, 0.64], [2.46, 6.7, 3.94], [7.29, 9.42, 6.3], [4.32, 3.53, 4.12], [1.7, 10.19, 5.22], [4.42, 2.38, 0.91], [6.42, 6.59, 0.03], [7.35, 0.89, 0.04], [5.3, 0.95, 4.45], [9.56, 0.69, 1.16], [5.27, 6.32, 4.82], [9.5, 7.92, 7.59], [3.41, 8.91, 3.68], [9.02, 7.79, 0.57], [5.99, 6.31, 2.58], [7.93, 0.23, 4.27], [8.36, 6.91, 3.03], [10.11, 8.54, 5.02], [5.33, 1.93, 6.88], [9.63, 2.58, 9.73], [0.83, 0.78, 9.05], [0.85, 2.16, 2.55], [7.52, 4.76, 4.27], [0.44, 2.55, 7.26], [5.21, 2.11, 9.34], [5.44, 10.44, 8.85], [3.69, 7.17, 1.47], [0.76, 5.89, 0.24], [4.9, 10.25, 6.44], [8.51, 5.17, 0.8], [7.34, 8.84, 9.07], [2.06, 6.71, 8.77], [10.32, 10.33, 6.98], [6.78, 4.17, 9.7], [0.91, 4.54, 8.72], [7.4, 2.55, 5.56], [3.07, 0.85, 2.95], [4.27, 8.14, 9.17], [3.94, 7.82, 6.81], [5.89, 0.46, 2.0], [7.73, 1.26, 7.92], [3.38, 0.55, 10.05], [2.89, 4.96, 6.41], [0.93, 3.42, 4.86], [8.2, 4.26, 7.34], [0.68, 10.22, 2.96], [2.71, 10.34, 7.8], [3.24, 4.86, 10.1], [10.25, 5.73, 6.23], [1.39, 0.1, 0.81], [6.24, 6.79, 7.42], [1.78, 2.76, 10.6], [9.8, 9.72, 9.92], [9.31, 2.72, 3.71], [6.34, 8.56, 3.49], [8.44, 9.48, 2.31], [7.65, 7.0, 5.31]], "Si": [[10.48, 8.77, 6.61], [1.9, 10.65, 9.98], [0.12, 3.27, 3.49], [6.94, 6.24, 3.97], [1.55, 0.74, 2.35], [7.82, 3.21, 4.17], [7.55, 5.43, 10.28], [1.75, 5.5, 9.78]], "Ti": [[3.53, 3.01, 10.07], [4.21, 0.87, 8.02], [4.06, 7.17, 3.3], [0.59, 2.72, 9.22], [4.75, 7.52, 0.04], [2.53, 8.3, 8.15], [4.72, 6.15, 6.55], [8.86, 8.16, 9.4]]}}, "density": {"method": "The volume that VASP's r²SCAN+rVV10 gave after the learned potential's quench.", "known_error": "It was 4% from the measured density (root mean square) in 45 oxide glasses and dense films.", "g_per_cm3": 6.31}, "thermal_conductivity": {"method": "Calculated by the harmonic theory of Allen and Feldman, in r²SCAN+rVV10 without spin, by our plane-wave PAW DFT code. That relaxed the cell's atoms again at its volume, to 0.003 eV/Å, and found its force constants by perturbation theory, at 500 eV and Γ. They were interpolated to 4×4×4 wavevectors, with the long-ranged forces of the Born charges. A mode's diffusivity sums its couplings to the others by the heat flux, and we gave that sum's delta function a Gaussian's standard deviation of 1.3 meV, which is four spacings of the lower half of the modes. The modes have Bose–Einstein statistics, and the structure is frozen at every temperature. Anharmonicity, the long free paths of sound waves, any electrons' heat and a film's interfaces are left out.", "known_error": "It usually reads low, and it failed its check on films. For about 55 bulk oxide glasses at room temperature, it gave a median 0.8 of the measured value, and 0.65 to 1.1 for eight in ten. About a quarter of those were measured as diffusivities, which we multiplied by our own heat capacities. For 19 oxide and nitride films the median was 0.8 too, but that range was 0.5 to 1.6, and it predicted the changes between one laboratory's films no better than assuming none. In–Zn and In–Ga–Zn oxides read 0.45 to 0.75, and no oxide of Hf or Zr could be checked. Other temperatures are nearly unchecked, and the cold values can be much lower still, as Si₃N₄'s was at 100 K.", "at_300_k_w_per_m_k": 0.723, "along_x_y_and_z_at_300_k_w_per_m_k": [0.671, 0.758, 0.739], "by_temperature_w_per_m_k": {"100 K": 0.34, "150 K": 0.476, "200 K": 0.582, "250 K": 0.662, "300 K": 0.723, "400 K": 0.802, "500 K": 0.848, "600 K": 0.877}}, "dielectric_response": {"method": "Perturbation theory in r²SCAN+rVV10 by our DFT code, on a shifted 2×2×2 mesh, with the ions' part from the harmonic modes at Γ. One soft mode can dominate that part in a cell.", "known_error": "These weren't themselves checked against measurements. In 356 oxide cells both constants were a median 2% above those of a method in VASP, whose static constant erred by about 25% against measured oxides. That one was 1.6 to 1.8 times too high for five of nine films with much La or Zr, and only 0.4 to 0.6 of the four highest measured constants, those of Nb₂O₅, SrTa₂O₆, LaLuO₃ and a bismuth borate.", "electronic_dielectric_constant": 3.93, "static_dielectric_constant": 14.8, "mean_born_charges_e": {"Hf": 4.88, "O": -2.26, "Si": 3.78, "Ti": 4.5}}, "run_times": ["r²SCAN+rVV10 relaxation, perturbation theory with a field and Allen–Feldman sums in our DFT code (99 atoms): 1,080 s on 16 vCPUs (Intel Xeon)."]}